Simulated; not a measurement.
{"formula": "YbPa3O8", "space_group": "Pm-3m", "property": "relaxed structure and formation energy", "method": {"name": "r²SCAN", "program": "dft", "known_error": "On compounds of Pa to Cm in our tests, with or without rVV10, it missed over 50 measured formation enthalpies by 0.07 to 0.08 eV per atom and 147 volumes by 2.2% on average. Its competing phases and elements may have used any of our builds. Put on one zero, their energies agreed within 0.13 meV per atom in nine of ten, but about one magnetic run in fifty ended in another state."}, "notes": ["A learned potential took the relaxation's first steps, and DFT finished it. No distortion of lower symmetry was looked for, except any that an order of spins or orbitals brings, so the crystal may be unstable against one.", "The values with spin–orbit coupling rest on a further run, with no atom moved and the spins started along c. All the others leave it out. With Pa to Cm we haven't tested the coupling's effect on the formation energy against measurement, and it can differ much between functionals and between programs.", "The hull is built from a list of measured and predicted phases of these elements, in the same method. Most of those were relaxed by a learned potential and then loosely by DFT, which in a few left the potential's cell as it was.", "In our tests the cohesive energies of Th to Cm missed by up to 1 eV per atom.", "The states at the Fermi level are averaged over about 0.1 eV.", "The formation energy is relative to fcc Yb, tetragonal Pa and O₂ molecules.", "Our list of phases has no other structure of this formula, so none was compared.", "Few compounds of Pa have been made, so a missing competing phase is likelier than usual.", "r²SCAN binds trivalent Yb too weakly, by about 0.6 eV for each Yb atom beyond its usual error, and divalent YbCl₂ by 0.4, in our tests against measurement. It also puts Yb's filled 4f levels too high, which narrows the gap of a compound of divalent Yb or closes it.", "A partly filled 5f shell has several states in r²SCAN, and a calculation can end in one that is up to 0.1 eV per atom above the lowest, with another gap and another ranking of the magnetic orders.", "The moments on protactinium are the spins alone, without the orbital moment, which opposes the spin and is usually as large or larger. The real moments on protactinium, and their order, may be quite different, or they may vanish.", "Protactinium has no stable isotope, so this crystal is radioactive.", "r²SCAN can give a metal moments that are too large, or that the real one lacks, and can choose the wrong order."], "caution": "Some of these results are doubtful; see the notes after them.", "structure": {"cell": {"a": 5.401}, "sites": [["Yb", "1a", 0, 0, 0], ["Pa", "3c", 0, 0.5, 0.5], ["O", "8g", 0.2556, 0.2556, 0.2556]], "relaxed_in": "r²SCAN", "before_relaxation": {"source": "a guess, made by putting other elements into another crystal's structure, and relaxing or resizing it with learned potentials", "space_group": "Pm-3m", "cell": {"a": 5.396}, "sites": [["Yb", "1a", 0, 0, 0], ["Pa", "3c", 0, 0.5, 0.5], ["O", "8g", 0.2546, 0.2546, 0.2546]]}}, "values": {"formation_energy_eV_per_atom": -3.915, "energy_above_hull_meV_per_atom": 0, "cohesive_energy_eV_per_atom": 7.57, "band_gap_eV": 0.0, "states_at_fermi_level_per_eV_per_atom": 0.59, "unenhanced_sommerfeld_coefficient_mJ_per_K2_per_mol_of_atoms": 1.39, "density_g_per_cm3": 10.48, "volume_Å3_per_atom": 13.13, "magnetic_order": "ferrimagnetic", "kind_of_order_is_decided_in_this_method": false, "net_moment_μB_per_formula_unit": 1.0, "formation_energy_with_spin_orbit_eV_per_atom": -3.939, "band_gap_with_spin_orbit_eV": 0.0, "states_at_fermi_level_with_spin_orbit_per_eV_per_atom": 0.87, "dimensions_of_bonding": 3, "is_polar": false, "nearest_neighbours_Å": {"Pa–O": 2.32, "Yb–O": 2.39}, "neighbours": {"Yb": "8 O at 2.39 Å [YbO₈ cube]", "Pa": "8 O at 2.32 Å [PaO₈ cube]", "O": "3 Pa at 2.32 Å and 1 Yb at 2.39 Å"}, "shortest_distances_of_other_pairs_Å": {"Yb–Pa": 3.82, "Pa–Pa": 3.82}, "lowest_mixture_of_other_formulas": [{"formula": "YbPa2O6", "space_group": "Immm", "share_of_atoms": 0.5, "formation_energy_eV_per_atom": -3.923, "structure_is_by_analogy": true}, {"formula": "YbPa5O12", "space_group": "C2/m", "share_of_atoms": 0.5, "formation_energy_eV_per_atom": -3.891, "structure_is_by_analogy": true}], "energy_above_that_mixture_meV_per_atom": -8}, "notes_on_the_results": {"notes": ["Through its 8 O, Yb shares edges with 12 Pa. Through its 8 O, Pa shares edges with 4 Yb and 8 Pa.", "The relaxed crystal is itself among the listed phases, one built by analogy with a form of NaPa₃O₈.", "The magnetic order is undecided, since the lowest states are too close to rank with confidence.", "r²SCAN puts the filled 5f levels of protactinium too high and the empty ones too low, which can close a gap, and then makes its magnetic order unreliable. Such salts are usually insulators, so the real crystal may well have a gap.", "Spin–orbit coupling's change in the states at the Fermi level is so large that it may come from a sharp peak in the density of states, and is then unreliable."]}, "run_times": {"relaxation_and_ground_state": ["The learned potential PET-MAD, first guess at the structure, which DFT may not use (12 atoms): 14 s on 4 vCPUs (AMD EPYC).", "r²SCAN single point, 10 runs: from 5 s (12 atoms, 108 k-points, light settings) to 58 s (24 atoms, 64 k-points, spin-polarised, light settings) on 4 vCPUs (Intel Xeon), summing to 3.6 min.", "r²SCAN relaxation (12 atoms, 256 k-points, spin-polarised, 5 steps): 13 s on 16 vCPUs (Intel Xeon).", "r²SCAN single point, 2 runs (24 atoms, spin-polarised, light settings): 4.4 min (4×4×4 k-mesh) and 14 min (54 k-points) on 4 vCPUs (Intel Xeon).", "r²SCAN single point with band energies, 3 runs (12 atoms, 9×9×9 k-mesh, spin-polarised): from 8 s to 20 s (both of those: bands at 19 k-points) on 16 vCPUs, summing to 39 s.", "r²SCAN single point with density of states (12 atoms, 108 k-points, 864-point k-mesh for the density of states, spin-polarised): 26 s on 4 vCPUs (Intel Xeon).", "r²SCAN+SOC single point with density of states (12 atoms, 108 k-points, 864-point k-mesh for the density of states): 42 s on 16 vCPUs (Intel Xeon).", "Together these used 1.9 vCPU-hours."]}}